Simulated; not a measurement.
{"formula": "Sr2LaRh4Sn3", "space_group": "P-4m2", "property": "plasma frequency and Fermi velocity", "method": {"name": "r²SCAN", "program": "The DFT code and BoltzTraP2 26.3.1", "known_error": "In our tests on 28 metals, its plasma frequencies missed the measured ones by 13% in the median and were mostly too high, most of all in the magnets Fe and FeSn, at 1.7 and 2.6 times the measured."}, "notes": ["BoltzTraP2 interpolated the bands from 228 irreducible k-points. The sums over the Fermi surface are at 300 K, without spin–orbit coupling. The plasma frequency is Drude's, unscreened. All electrons are taken to have one mean free path λ, which isn't calculated. Correlations that make electrons heavier are left out."], "structure": {"cell": {"a": 4.577, "c": 11.239}, "sites": [["Sr", "2g", 0, 0.5, 0.2733], ["La", "1a", 0, 0, 0], ["Rh", "1c", 0.5, 0.5, 0.5], ["Rh", "1d", 0, 0, 0.5], ["Rh", "2g", 0, 0.5, 0.8583], ["Sn", "1b", 0.5, 0.5, 0], ["Sn", "2g", 0, 0.5, 0.6199]], "relaxed_in": "r²SCAN", "starting_structure": "a calculated one from the Alexandria database"}, "values": {"plasma_frequency_eV": 2.4, "rms_fermi_velocity_1e5_m_per_s": 3.33, "resistivity_times_mean_free_path_1e-16_ohm_m2": 29.6, "lowest_plasma_frequency_eV": 0.94, "highest_plasma_frequency_eV": 2.87, "resistivity_times_mean_free_path_along_best_axis_1e-16_ohm_m2": 20.9, "resistivity_times_mean_free_path_along_worst_axis_1e-16_ohm_m2": 180}, "ground_state": {"method": "r²SCAN", "program": "dft", "energy_above_hull_meV_per_atom": 36, "magnetic_order": "none"}, "notes_on_the_results": {"notes": ["The plasma frequency is 2.87 eV in the ab plane and 0.94 along c, with a root mean square of 2.40. On their own k-mesh, these sums have 0.47 states per eV and atom at the Fermi level.", "The resistivity times λ is 20.9 × 10⁻¹⁶ Ω m² in the ab plane and 180 along c, with a harmonic mean of 29.6."]}, "run_times": {"this_property": ["r²SCAN single point with band energies (10 atoms, 196 k-points, bands at 40 k-points): 31 s on 4 vCPUs (AMD EPYC).", "r²SCAN single point with band energies, 4 runs (10 atoms, 196 k-points): from 15 s (bands at 93 k-points) to 41 s (bands at 320 k-points) on 16 vCPUs (AMD EPYC), summing to 1.9 min.", "BoltzTraP2, band interpolation and Boltzmann transport, 3 runs (10 atoms, 10 bands): from 2 s (40 irreducible k-points) to 3 s (228 irreducible k-points) on 4 vCPUs (Intel Xeon), summing to 8 s.", "Together these used 33 vCPU-minutes."]}}